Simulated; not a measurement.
{"material": "ScAs on diamond(111)", "family": "contacts to diamond", "design": {"semiconductor": "diamond", "face": "(111)", "contact": "ScAs", "termination": null}, "name": "ScAs on diamond(111)", "semiconductor": "diamond", "semiconductor_face": "(111)", "contact": "ScAs", "contact_structure": "rock salt", "contact_space_group": "Fm-3m", "spin": "none, so any magnetic order is left out", "terminating_element": null, "segregated_element": null, "method": "Periodic cells of alternating semiconductor and contact, each with two interfaces and its own orientation of the contact, which takes the strain. The learned potential PET-MAD chose each cell's endings and arrangement. Our DFT code then relaxed all but the semiconductor's middle in r²SCAN (PAW, 480 eV). A barrier joins r²SCAN's Fermi level to the bulk's HSE06 band edges through the electrostatic potential in that middle, with spin–orbit coupling in the valence edge. It and the interface energy are means of the cell's two interfaces. The interface energy is against the bulk semiconductor and the strained contact, whose strain energy is the learned potential's, at the chemical potentials given, which are in the middle of any range that is left free, and against the pure element for any added atoms. That with no reservoir has each cell at the potentials that favour it least, of those that the two crystals allow. A relaxation has settled once its forces are under 0.12 eV/Å and the next step promises under 0.03 eV, or once they are under 0.35 eV/Å and two steps have gained under 0.03 eV.", "check_against_measurements": {"summary": "This method failed its comparison with measurements on such contacts. Against published hole barriers of 38 contacts on bare or terminated diamond, it was 0.62 eV off (root mean square), and 0.31 eV too high on average. The difference between two contacts or terminations was 0.66 eV off, which ties with the 0.67 eV of predicting none. Compounds and interface energies are unchecked. That comparison came before terminated faces were made to keep their order, and a rerun of most of those cases was no better. The calculated gap is 5.30 eV, against a measured 5.47 (as quoted by Baumann and Nemanich, Journal of Applied Physics 83, 2072, 1998). So these values are this method's, and aren't known to be a real contact's.", "properties": {}}, "notes": ["arsenic's chemical potential is against its layers as r²SCAN relaxed them, which lie much further apart than in grey arsenic", "every interface is clean and at 0 K; the search lets the outer 3 to 4 Å of each crystal mix, which for a reactive metal can take up most or all of the contact, as that may be only 11 Å thick", "the search is short and can miss the lowest arrangement, and the barriers have no image lowering or band bending", "the k-mesh is shifted to leave out the zone's centre, so states at a band's very edge aren't sampled; a negative barrier means that the Fermi level lies in the band, and its size is rough", "VASP supplied the band edges' small steps from the k-mesh to the true extrema, and the spin–orbit shift"], "electron_barrier_eV": 3.88, "hole_barrier_eV": 1.41, "hse06_band_gap_eV": 5.3, "interface_energy_J_per_m2": 3.27, "interface_energy_with_no_reservoir_J_per_m2": 4.29, "values_are": "means over the cells", "cells_without_a_result": 0, "barrier_standard_error_eV": 0.08, "barrier_standard_error_is": "from the 0.14 eV by which such a contact's cells usually scatter", "chemical_potentials_against_the_elements_eV": {"C": 0.0, "Sc": -1.61, "As": -1.61}, "cells": [{"contact_face": "(111)", "contact_strains_percent": [-0.7, -0.7], "area_angstrom2": 38.4, "formula": "C140As12Sc15", "electron_barrier_eV": 3.86, "hole_barrier_eV": 1.44, "interface_energy_J_per_m2": 3.29, "k_mesh": [6, 6, 1], "largest_force_eV_per_angstrom": 0.243, "relaxation_settled": true, "thickest_mixed_layer_angstrom": 0.0, "contact_atoms": 27, "contact_atoms_over_3.6_angstrom_from_the_semiconductors": 17, "structure_from_the_learned_potential": {"lattice_angstrom": [[-1.259, 6.541, 0.0], [-5.035, -4.361, 0.0], [0.265, 0.365, 35.538]], "species": ["Sc", "Sc", "Sc", "As", "As", "As", "Sc", "Sc", "Sc", "C", "C", "C", "C", "C", "C", "C", "C", "C", "C", "C", "C", "C", "C", "C", "C", "C", "C", "C", "C", "C", "C", "C", "C", "C", "C", "C", "C", "C", "C", "C", "C", "C", "C", "C", "C", "C", "C", "C", "C", "C", "C", "C", "C", "C", "C", "C", "C", "C", "C", "C", "C", "C", "C", "C", "C", "C", "C", "C", "C", "C", "C", "C", "C", "C", "C", "C", "C", "C", "C", "C", "C", "C", "C", "C", "C", "C", "C", "C", "C", "C", "C", "C", "C", "C", "C", "C", "C", "C", "C", "C", "C", "C", "C", "C", "C", "C", "C", "C", "C", "C", "C", "C", "C", "C", "C", "C", "C", "C", "C", "C", "C", "C", "C", "C", "C", "C", "C", "C", "C", "C", "C", "C", "C", "C", "C", "C", "C", "C", "C", "C", "C", "C", "C", "C", "C", "C", "C", "C", "C", "Sc", "Sc", "Sc", "As", "As", "As", "Sc", "Sc", "Sc", "As", "As", "As", "Sc", "Sc", "Sc", "As", "As", "As"], "cartesian_positions_angstrom": [[-4.757, -3.032, -15.625], [-2.189, 4.178, -15.578], [-3.514, 0.529, -15.569], [-3.955, 2.773, -14.09], [-1.33, -0.15, -14.065], [-5.192, -0.968, -13.937], [-2.894, -1.549, -12.428], [-2.16, 1.803, -12.329], [-5.502, 1.26, -12.319], [-2.523, 4.369, -10.57], [-2.532, 0.015, -10.551], [-3.777, 2.155, -10.552], [-3.774, -2.182, -10.511], [-5.029, 0.006, -10.503], [-0.009, 0.014, -10.51], [-1.237, 2.191, -10.481], [-2.517, 2.911, -10.083], [-5.031, 2.906, -10.075], [-1.265, 5.091, -10.068], [-5.025, -1.447, -10.066], [-1.257, 0.729, -10.061], [-2.513, -1.444, -10.057], [-3.78, 0.727, -10.04], [-5.033, 2.903, -8.469], [-2.524, 2.921, -8.471], [-2.516, -1.446, -8.458], [-1.267, 5.092, -8.465], [-1.27, 0.732, -8.462], [-5.031, -1.45, -8.459], [-3.776, 0.73, -8.455], [-3.78, 3.638, -7.963], [-2.524, 1.465, -7.964], [-5.038, 1.454, -7.966], [-5.037, -2.909, -7.969], [-1.258, 3.639, -7.967], [-3.779, -0.722, -7.96], [-1.261, -0.718, -7.967], [-2.515, 1.458, -6.414], [-5.036, 1.452, -6.419], [-3.777, -0.725, -6.414], [-5.034, -2.908, -6.416], [-3.785, 3.64, -6.412], [-1.263, -0.726, -6.419], [-1.262, 3.641, -6.414], [-3.78, -2.175, -5.895], [-5.036, 0.002, -5.903], [-1.257, 2.186, -5.905], [-6.296, 2.176, -5.906], [-2.524, 4.364, -5.904], [-2.519, 0.002, -5.901], [-3.778, 2.183, -5.908], [-3.777, -2.179, -4.356], [-5.038, -0.0, -4.364], [-1.254, 2.184, -4.364], [-3.777, 2.18, -4.368], [-2.52, 4.362, -4.365], [-2.514, 0.007, -4.361], [-5.033, -4.36, -4.365], [-5.034, -1.451, -3.852], [-1.261, 5.088, -3.855], [-3.779, 0.727, -3.855], [-5.034, 2.908, -3.854], [-1.254, 0.731, -3.853], [-2.518, 2.907, -3.857], [-2.518, -1.449, -3.856], [-5.036, -1.454, -2.313], [-1.259, 5.088, -2.313], [-3.777, 0.727, -2.313], [-5.036, 2.907, -2.313], [-1.259, 0.727, -2.313], [-2.518, 2.907, -2.313], [-2.518, -1.454, -2.313], [-3.777, -0.727, -1.799], [-5.036, 1.454, -1.799], [-2.518, 1.454, -1.799], [-3.777, 3.634, -1.799], [-5.036, -2.907, -1.799], [-1.259, 3.634, -1.799], [-1.259, -0.727, -1.799], [-3.777, -0.727, -0.257], [-5.036, 1.454, -0.257], [-2.518, 1.454, -0.257], [-3.777, 3.634, -0.257], [-5.036, -2.907, -0.257], [-1.259, 3.634, -0.257], [-1.259, -0.727, -0.257], [-2.518, 0.0, 0.257], [-3.777, 2.18, 0.257], [-1.259, 2.18, 0.257], [-2.518, 4.361, 0.257], [-3.777, -2.18, 0.257], [-5.036, 0.0, 0.257], [-1.259, 6.541, 0.257], [-2.518, 0.0, 1.799], [-3.777, 2.18, 1.799], [-1.259, 2.18, 1.799], [-2.518, 4.361, 1.799], [-3.777, -2.18, 1.799], [-5.036, 0.0, 1.799], [-1.259, 6.541, 1.799], [-1.259, 0.727, 2.313], [-2.518, 2.907, 2.313], [-5.036, -1.454, 2.313], [-1.259, 5.088, 2.313], [-2.518, -1.454, 2.313], [-3.777, 0.727, 2.313], [-5.036, 2.907, 2.313], [-1.258, 0.725, 3.856], [-2.513, 2.911, 3.857], [-5.03, -1.448, 3.855], [-1.257, 5.085, 3.853], [-2.51, -1.455, 3.856], [-3.78, 0.727, 3.858], [-5.03, 2.908, 3.858], [-3.772, 3.635, 4.374], [-5.032, -2.904, 4.367], [-1.254, 3.636, 4.373], [-5.038, 1.454, 4.376], [-1.252, -0.728, 4.374], [-2.518, 1.451, 4.37], [-3.769, -0.727, 4.372], [-3.77, 3.635, 5.917], [-1.255, 3.632, 5.916], [-5.031, -2.903, 5.914], [-2.511, 1.451, 5.916], [-3.769, -0.725, 5.918], [-5.036, 1.461, 5.926], [-1.257, -0.728, 5.921], [-1.259, 2.18, 6.418], [-5.032, -0.001, 6.415], [-3.764, 2.185, 6.416], [-2.508, -0.003, 6.423], [-2.516, 4.358, 6.422], [-3.766, -2.176, 6.416], [-6.3, 2.189, 6.427], [-1.255, 2.18, 7.998], [-3.775, 2.181, 8.015], [-2.514, 4.358, 8.018], [-5.042, -0.01, 8.02], [-3.771, -2.177, 8.019], [-2.522, -0.008, 8.032], [-0.007, 0.009, 8.031], [-3.798, 0.717, 8.432], [-5.044, -1.46, 8.459], [-5.026, 2.898, 8.461], [-1.253, 5.094, 8.462], [-2.5, 2.897, 8.502], [-1.267, 0.751, 8.503], [-2.511, -1.463, 8.522], [-4.557, -2.697, 10.281], [-2.883, 1.132, 10.286], [-2.135, 4.486, 10.384], [-4.878, -0.464, 11.894], [-3.7, 3.089, 12.023], [-1.082, 0.162, 12.043], [-1.515, 2.403, 13.522], [-2.841, -1.244, 13.531], [-5.311, 1.605, 13.574], [-4.486, -2.708, 15.151], [-1.976, 4.548, 15.156], [-3.208, 0.928, 15.154], [-3.647, 3.105, 16.744], [-4.901, -0.531, 16.744], [-1.12, 0.194, 16.746], [-1.562, 2.372, 18.338], [-2.791, -1.248, 18.336], [-5.317, 1.647, 18.341]]}, "structure_relaxed_in_r2scan": {"lattice_angstrom": [[-1.259, 6.541, 0.0], [-5.035, -4.361, 0.0], [0.165, 0.475, 35.348]], "species": ["Sc", "Sc", "Sc", "As", "As", "As", "Sc", "Sc", "Sc", "C", "C", "C", "C", "C", "C", "C", "C", "C", "C", "C", "C", "C", "C", "C", "C", "C", "C", "C", "C", "C", "C", "C", "C", "C", "C", "C", "C", "C", "C", "C", "C", "C", "C", "C", "C", "C", "C", "C", "C", "C", "C", "C", "C", "C", "C", "C", "C", "C", "C", "C", "C", "C", "C", "C", "C", "C", "C", "C", "C", "C", "C", "C", "C", "C", "C", "C", "C", "C", "C", "C", "C", "C", "C", "C", "C", "C", "C", "C", "C", "C", "C", "C", "C", "C", "C", "C", "C", "C", "C", "C", "C", "C", "C", "C", "C", "C", "C", "C", "C", "C", "C", "C", "C", "C", "C", "C", "C", "C", "C", "C", "C", "C", "C", "C", "C", "C", "C", "C", "C", "C", "C", "C", "C", "C", "C", "C", "C", "C", "C", "C", "C", "C", "C", "C", "C", "C", "C", "C", "C", "Sc", "Sc", "Sc", "As", "As", "As", "Sc", "Sc", "Sc", "As", "As", "As", "Sc", "Sc", "Sc", "As", "As", "As"], "cartesian_positions_angstrom": [[-4.693, -3.098, -15.543], [-2.137, 4.102, -15.527], [-3.453, 0.462, -15.521], [-3.89, 2.695, -14.027], [-1.263, -0.233, -14.013], [-5.134, -1.022, -13.766], [-2.78, -1.651, -12.391], [-2.089, 1.724, -12.354], [-5.477, 1.253, -12.33], [-2.516, 4.362, -10.554], [-2.527, 0.003, -10.552], [-3.775, 2.157, -10.543], [-3.783, -2.186, -10.503], [-5.032, 0.004, -10.459], [-0.01, 0.016, -10.486], [-1.237, 2.199, -10.465], [-2.517, 2.911, -10.077], [-5.032, 2.905, -10.078], [-1.266, 5.09, -10.077], [-5.029, -1.446, -10.092], [-1.261, 0.73, -10.07], [-2.513, -1.455, -10.057], [-3.777, 0.72, -10.052], [-5.035, 2.907, -8.474], [-2.528, 2.903, -8.475], [-2.514, -1.452, -8.474], [-1.256, 5.086, -8.459], [-1.262, 0.725, -8.47], [-5.032, -1.452, -8.467], [-3.776, 0.728, -8.463], [-3.779, 3.633, -7.978], [-2.518, 1.45, -7.972], [-5.034, 1.457, -7.973], [-5.037, -2.908, -7.976], [-1.262, 3.626, -7.982], [-3.776, -0.726, -7.978], [-1.257, -0.726, -7.974], [-2.522, 1.451, -6.421], [-5.036, 1.454, -6.419], [-3.78, -0.726, -6.426], [-5.038, -2.904, -6.421], [-3.776, 3.634, -6.424], [-1.257, -0.728, -6.417], [-1.261, 3.636, -6.424], [-3.776, -2.179, -5.915], [-5.038, -0.0, -5.91], [-1.265, 2.181, -5.914], [-6.294, 2.183, -5.912], [-2.519, 4.36, -5.912], [-2.52, -0.004, -5.913], [-3.777, 2.182, -5.907], [-3.779, -2.184, -4.371], [-5.036, -0.001, -4.366], [-1.258, 2.18, -4.37], [-3.776, 2.181, -4.362], [-2.519, 4.362, -4.368], [-2.519, -0.003, -4.368], [-5.038, -4.36, -4.368], [-5.036, -1.455, -3.855], [-1.26, 5.088, -3.856], [-3.776, 0.725, -3.854], [-5.038, 2.906, -3.854], [-1.262, 0.726, -3.855], [-2.515, 2.909, -3.856], [-2.521, -1.457, -3.855], [-5.036, -1.454, -2.313], [-1.259, 5.088, -2.313], [-3.777, 0.727, -2.313], [-5.036, 2.907, -2.313], [-1.259, 0.727, -2.313], [-2.518, 2.907, -2.313], [-2.518, -1.454, -2.313], [-3.777, -0.727, -1.799], [-5.036, 1.454, -1.799], [-2.518, 1.454, -1.799], [-3.777, 3.634, -1.799], [-5.036, -2.907, -1.799], [-1.259, 3.634, -1.799], [-1.259, -0.727, -1.799], [-3.777, -0.727, -0.257], [-5.036, 1.454, -0.257], [-2.518, 1.454, -0.257], [-3.777, 3.634, -0.257], [-5.036, -2.907, -0.257], [-1.259, 3.634, -0.257], [-1.259, -0.727, -0.257], [-2.518, 0.0, 0.257], [-3.777, 2.18, 0.257], [-1.259, 2.18, 0.257], [-2.518, 4.361, 0.257], [-3.777, -2.18, 0.257], [-5.036, 0.0, 0.257], [-1.259, 6.541, 0.257], [-2.518, 0.0, 1.799], [-3.777, 2.18, 1.799], [-1.259, 2.18, 1.799], [-2.518, 4.361, 1.799], [-3.777, -2.18, 1.799], [-5.036, 0.0, 1.799], [-1.259, 6.541, 1.799], [-1.259, 0.727, 2.313], [-2.518, 2.907, 2.313], [-5.036, -1.454, 2.313], [-1.259, 5.088, 2.313], [-2.518, -1.454, 2.313], [-3.777, 0.727, 2.313], [-5.036, 2.907, 2.313], [-1.265, 0.725, 3.859], [-2.522, 2.903, 3.856], [-5.038, -1.453, 3.856], [-1.263, 5.088, 3.857], [-2.526, -1.457, 3.857], [-3.779, 0.724, 3.857], [-5.041, 2.906, 3.856], [-3.781, 3.63, 4.368], [-5.039, -2.906, 4.367], [-1.264, 3.634, 4.365], [-5.038, 1.452, 4.367], [-1.266, -0.732, 4.368], [-2.524, 1.451, 4.371], [-3.781, -0.728, 4.37], [-3.779, 3.629, 5.925], [-1.261, 3.635, 5.917], [-5.042, -2.909, 5.921], [-2.519, 1.453, 5.92], [-3.779, -0.727, 5.927], [-5.041, 1.45, 5.922], [-1.261, -0.727, 5.922], [-1.264, 2.183, 6.41], [-5.04, -0.005, 6.413], [-3.778, 2.177, 6.414], [-2.515, -0.001, 6.42], [-2.523, 4.357, 6.416], [-3.78, -2.184, 6.405], [-6.3, 2.182, 6.42], [-1.254, 2.19, 7.998], [-3.778, 2.18, 8.014], [-2.521, 4.36, 7.999], [-5.038, -0.003, 8.037], [-3.769, -2.181, 8.022], [-2.511, 0.001, 8.022], [-0.005, 0.001, 8.023], [-3.792, 0.711, 8.407], [-5.035, -1.452, 8.406], [-5.029, 2.894, 8.43], [-1.252, 5.092, 8.446], [-2.508, 2.902, 8.495], [-1.256, 0.755, 8.489], [-2.517, -1.452, 8.493], [-4.578, -2.698, 10.279], [-2.936, 1.183, 10.295], [-2.246, 4.558, 10.335], [-4.926, -0.428, 11.713], [-3.759, 3.141, 11.958], [-1.132, 0.213, 11.969], [-1.569, 2.446, 13.465], [-2.885, -1.193, 13.47], [-5.365, 1.646, 13.488], [-4.529, -2.669, 15.054], [-2.022, 4.592, 15.062], [-3.256, 0.975, 15.057], [-3.694, 3.145, 16.645], [-4.945, -0.489, 16.646], [-1.161, 0.238, 16.646], [-1.6, 2.408, 18.234], [-2.834, -1.209, 18.229], [-5.362, 1.692, 18.238]]}}, {"contact_face": "(111)", "contact_strains_percent": [-0.7, -0.7], "area_angstrom2": 38.4, "formula": "C140As12Sc15", "electron_barrier_eV": 3.88, "hole_barrier_eV": 1.42, "interface_energy_J_per_m2": 3.3, "k_mesh": [6, 6, 1], "largest_force_eV_per_angstrom": 0.273, "relaxation_settled": true, "thickest_mixed_layer_angstrom": 0.0, "contact_atoms": 27, "contact_atoms_over_3.6_angstrom_from_the_semiconductors": 17, "structure_from_the_learned_potential": {"lattice_angstrom": [[-1.259, 6.541, 0.0], [-5.035, -4.361, 0.0], [-2.157, 0.084, 35.538]], "species": ["Sc", "Sc", "Sc", "As", "As", "As", "Sc", "Sc", "Sc", "C", "C", "C", "C", "C", "C", "C", "C", "C", "C", "C", "C", "C", "C", "C", "C", "C", "C", "C", "C", "C", "C", "C", "C", "C", "C", "C", "C", "C", "C", "C", "C", "C", "C", "C", "C", "C", "C", "C", "C", "C", "C", "C", "C", "C", "C", "C", "C", "C", "C", "C", "C", "C", "C", "C", "C", "C", "C", "C", "C", "C", "C", "C", "C", "C", "C", "C", "C", "C", "C", "C", "C", "C", "C", "C", "C", "C", "C", "C", "C", "C", "C", "C", "C", "C", "C", "C", "C", "C", "C", "C", "C", "C", "C", "C", "C", "C", "C", "C", "C", "C", "C", "C", "C", "C", "C", "C", "C", "C", "C", "C", "C", "C", "C", "C", "C", "C", "C", "C", "C", "C", "C", "C", "C", "C", "C", "C", "C", "C", "C", "C", "C", "C", "C", "C", "C", "C", "C", "C", "C", "Sc", "Sc", "Sc", "As", "As", "As", "Sc", "Sc", "Sc", "As", "As", "As", "Sc", "Sc", "Sc", "As", "As", "As"], "cartesian_positions_angstrom": [[-1.661, 5.53, -15.601], [-4.241, -1.663, -15.591], [-2.885, 1.979, -15.576], [-5.056, 2.681, -14.104], [-2.495, -0.271, -14.088], [-1.242, 3.432, -13.902], [-4.369, 0.715, -12.392], [-0.836, 1.088, -12.365], [-3.57, 4.113, -12.344], [-3.772, 2.182, -10.562], [-3.776, -2.184, -10.552], [0.013, -0.005, -10.535], [-2.513, 0.01, -10.524], [-1.257, 2.173, -10.498], [-2.492, 4.362, -10.493], [-5.032, -0.007, -10.487], [-5.029, 2.904, -10.073], [-5.03, -1.458, -10.07], [-2.504, -1.451, -10.071], [-2.51, 2.9, -10.066], [-1.248, 5.092, -10.06], [-3.767, 0.729, -10.052], [-1.251, 0.718, -10.043], [-5.028, 2.912, -8.47], [-2.515, 2.907, -8.464], [-5.025, -1.46, -8.463], [-3.765, 0.733, -8.456], [-2.515, -1.454, -8.462], [-1.251, 5.093, -8.461], [-1.252, 0.726, -8.451], [-5.025, -2.909, -7.96], [-1.252, 3.633, -7.968], [-5.028, 1.459, -7.964], [-1.253, -0.728, -7.962], [-3.772, 3.633, -7.965], [-3.77, -0.728, -7.964], [-2.511, 1.459, -7.956], [-5.029, -2.908, -6.412], [-1.256, 3.635, -6.416], [-5.035, 1.46, -6.415], [-1.257, -0.729, -6.413], [-3.777, 3.634, -6.416], [-3.774, -0.724, -6.413], [-2.512, 1.453, -6.408], [-2.518, 4.359, -5.903], [-3.773, 2.181, -5.902], [-3.772, -2.178, -5.9], [-0.0, 0.001, -5.899], [-1.252, 2.181, -5.902], [-5.033, 0.004, -5.905], [-2.513, -0.001, -5.9], [-3.772, 2.18, -4.362], [-3.773, -2.18, -4.36], [-1.256, 6.541, -4.359], [-2.515, 4.36, -4.363], [-1.258, 2.179, -4.362], [-5.032, -0.003, -4.364], [-2.518, -0.001, -4.362], [-5.033, -1.456, -3.854], [-1.255, 5.086, -3.855], [-3.774, 0.727, -3.854], [-5.03, 2.906, -3.855], [-1.258, 0.725, -3.853], [-2.515, 2.908, -3.854], [-2.514, -1.454, -3.854], [-5.036, -1.454, -2.313], [-1.259, 5.088, -2.313], [-3.777, 0.727, -2.313], [-5.036, 2.907, -2.313], [-1.259, 0.727, -2.313], [-2.518, 2.907, -2.313], [-2.518, -1.454, -2.313], [-3.777, -0.727, -1.799], [-5.036, 1.454, -1.799], [-2.518, 1.454, -1.799], [-3.777, 3.634, -1.799], [-5.036, -2.907, -1.799], [-1.259, 3.634, -1.799], [-1.259, -0.727, -1.799], [-3.777, -0.727, -0.257], [-5.036, 1.454, -0.257], [-2.518, 1.454, -0.257], [-3.777, 3.634, -0.257], [-5.036, -2.907, -0.257], [-1.259, 3.634, -0.257], [-1.259, -0.727, -0.257], [-2.518, 0.0, 0.257], [-3.777, 2.18, 0.257], [-1.259, 2.18, 0.257], [-2.518, 4.361, 0.257], [-3.777, -2.18, 0.257], [-5.036, 0.0, 0.257], [-1.259, 6.541, 0.257], [-2.518, 0.0, 1.799], [-3.777, 2.18, 1.799], [-1.259, 2.18, 1.799], [-2.518, 4.361, 1.799], [-3.777, -2.18, 1.799], [-5.036, 0.0, 1.799], [-1.259, 6.541, 1.799], [-1.259, 0.727, 2.313], [-2.518, 2.907, 2.313], [-5.036, -1.454, 2.313], [-1.259, 5.088, 2.313], [-2.518, -1.454, 2.313], [-3.777, 0.727, 2.313], [-5.036, 2.907, 2.313], [-1.259, 0.728, 3.854], [-2.516, 2.904, 3.856], [-5.035, -1.456, 3.856], [-1.259, 5.086, 3.857], [-2.52, -1.454, 3.858], [-3.779, 0.731, 3.854], [-5.035, 2.902, 3.855], [-5.038, 1.451, 4.376], [-2.518, 1.451, 4.369], [-3.779, -0.722, 4.368], [-5.033, -2.912, 4.371], [-1.26, -0.726, 4.369], [-1.257, 3.632, 4.372], [-3.775, 3.631, 4.37], [-2.524, 1.455, 5.912], [-5.039, 1.451, 5.922], [-3.783, -0.725, 5.915], [-1.259, -0.729, 5.918], [-5.036, -2.913, 5.916], [-1.257, 3.634, 5.919], [-3.781, 3.632, 5.919], [-1.259, 2.175, 6.409], [-2.521, 0.004, 6.412], [-3.784, -2.179, 6.419], [-0.003, -0.007, 6.422], [-2.514, 4.358, 6.419], [-3.782, 2.174, 6.422], [-5.038, 0.005, 6.426], [-1.269, 2.182, 7.997], [-2.525, 0.012, 8.004], [-3.784, -2.164, 8.015], [-3.779, 2.19, 8.022], [-2.514, 4.369, 8.026], [-5.035, 0.006, 8.03], [-0.012, 0.009, 8.035], [-2.518, -1.454, 8.438], [-5.042, 2.936, 8.448], [-2.522, 2.911, 8.459], [-5.041, -1.447, 8.473], [-1.281, 0.738, 8.488], [-3.775, 0.731, 8.514], [-1.258, 5.088, 8.524], [-5.153, 1.818, 10.29], [-1.288, 2.703, 10.318], [-2.604, -0.526, 10.363], [-3.453, 3.526, 11.883], [-0.831, 0.592, 12.044], [-4.687, -0.177, 12.045], [-2.992, 1.36, 13.526], [-1.769, 4.916, 13.537], [-4.199, -2.338, 13.569], [-2.566, -0.854, 15.158], [-1.31, 2.761, 15.155], [-5.084, 2.023, 15.159], [-0.887, 0.583, 16.746], [-4.666, -0.149, 16.746], [-3.408, 3.491, 16.748], [-4.256, -2.332, 18.339], [-2.99, 1.301, 18.341], [-1.718, 4.95, 18.338]]}, "structure_relaxed_in_r2scan": {"lattice_angstrom": [[-1.259, 6.541, 0.0], [-5.035, -4.361, 0.0], [-2.185, 0.16, 35.335]], "species": ["Sc", "Sc", "Sc", "As", "As", "As", "Sc", "Sc", "Sc", "C", "C", "C", "C", "C", "C", "C", "C", "C", "C", "C", "C", "C", "C", "C", "C", "C", "C", "C", "C", "C", "C", "C", "C", "C", "C", "C", "C", "C", "C", "C", "C", "C", "C", "C", "C", "C", "C", "C", "C", "C", "C", "C", "C", "C", "C", "C", "C", "C", "C", "C", "C", "C", "C", "C", "C", "C", "C", "C", "C", "C", "C", "C", "C", "C", "C", "C", "C", "C", "C", "C", "C", "C", "C", "C", "C", "C", "C", "C", "C", "C", "C", "C", "C", "C", "C", "C", "C", "C", "C", "C", "C", "C", "C", "C", "C", "C", "C", "C", "C", "C", "C", "C", "C", "C", "C", "C", "C", "C", "C", "C", "C", "C", "C", "C", "C", "C", "C", "C", "C", "C", "C", "C", "C", "C", "C", "C", "C", "C", "C", "C", "C", "C", "C", "C", "C", "C", "C", "C", "C", "Sc", "Sc", "Sc", "As", "As", "As", "Sc", "Sc", "Sc", "As", "As", "As", "Sc", "Sc", "Sc", "As", "As", "As"], "cartesian_positions_angstrom": [[-1.646, 5.438, -15.532], [-4.226, -1.767, -15.519], [-2.889, 1.88, -15.523], [-5.061, 2.582, -14.007], [-2.476, -0.37, -14.054], [-1.227, 3.343, -13.716], [-4.27, 0.625, -12.372], [-0.87, 0.964, -12.355], [-3.57, 4.011, -12.347], [-3.78, 2.172, -10.556], [-3.781, -2.192, -10.536], [0.003, -0.016, -10.514], [-2.521, 0.002, -10.542], [-1.261, 2.168, -10.467], [-2.507, 4.356, -10.458], [-5.052, -0.022, -10.476], [-5.037, 2.896, -10.072], [-5.039, -1.468, -10.098], [-2.52, -1.459, -10.07], [-2.514, 2.891, -10.091], [-1.261, 5.078, -10.067], [-3.779, 0.718, -10.045], [-1.262, 0.714, -10.04], [-5.038, 2.899, -8.472], [-2.521, 2.899, -8.463], [-5.033, -1.468, -8.469], [-3.778, 0.726, -8.473], [-2.523, -1.457, -8.467], [-1.258, 5.08, -8.464], [-1.26, 0.719, -8.459], [-5.036, -2.916, -7.968], [-1.256, 3.624, -7.977], [-5.036, 1.446, -7.971], [-1.258, -0.738, -7.967], [-3.781, 3.63, -7.974], [-3.78, -0.732, -7.976], [-2.521, 1.446, -7.969], [-5.034, -2.912, -6.414], [-1.26, 3.626, -6.418], [-5.033, 1.452, -6.422], [-1.259, -0.736, -6.415], [-3.778, 3.631, -6.416], [-3.777, -0.73, -6.42], [-2.518, 1.447, -6.414], [-2.518, 4.353, -5.906], [-3.775, 2.177, -5.909], [-3.777, -2.182, -5.909], [0.001, -0.008, -5.91], [-1.26, 2.173, -5.908], [-5.036, -0.003, -5.91], [-2.516, -0.008, -5.906], [-3.777, 2.176, -4.366], [-3.778, -2.184, -4.364], [-1.258, 6.541, -4.367], [-2.516, 4.357, -4.362], [-1.258, 2.176, -4.365], [-5.038, -0.003, -4.365], [-2.519, -0.005, -4.363], [-5.037, -1.456, -3.854], [-1.258, 5.087, -3.855], [-3.778, 0.722, -3.855], [-5.034, 2.904, -3.853], [-1.259, 0.723, -3.855], [-2.518, 2.902, -3.855], [-2.518, -1.459, -3.855], [-5.036, -1.454, -2.313], [-1.259, 5.088, -2.313], [-3.777, 0.727, -2.313], [-5.036, 2.907, -2.313], [-1.259, 0.727, -2.313], [-2.518, 2.907, -2.313], [-2.518, -1.454, -2.313], [-3.777, -0.727, -1.799], [-5.036, 1.454, -1.799], [-2.518, 1.454, -1.799], [-3.777, 3.634, -1.799], [-5.036, -2.907, -1.799], [-1.259, 3.634, -1.799], [-1.259, -0.727, -1.799], [-3.777, -0.727, -0.257], [-5.036, 1.454, -0.257], [-2.518, 1.454, -0.257], [-3.777, 3.634, -0.257], [-5.036, -2.907, -0.257], [-1.259, 3.634, -0.257], [-1.259, -0.727, -0.257], [-2.518, 0.0, 0.257], [-3.777, 2.18, 0.257], [-1.259, 2.18, 0.257], [-2.518, 4.361, 0.257], [-3.777, -2.18, 0.257], [-5.036, 0.0, 0.257], [-1.259, 6.541, 0.257], [-2.518, 0.0, 1.799], [-3.777, 2.18, 1.799], [-1.259, 2.18, 1.799], [-2.518, 4.361, 1.799], [-3.777, -2.18, 1.799], [-5.036, 0.0, 1.799], [-1.259, 6.541, 1.799], [-1.259, 0.727, 2.313], [-2.518, 2.907, 2.313], [-5.036, -1.454, 2.313], [-1.259, 5.088, 2.313], [-2.518, -1.454, 2.313], [-3.777, 0.727, 2.313], [-5.036, 2.907, 2.313], [-1.259, 0.722, 3.858], [-2.518, 2.902, 3.853], [-5.037, -1.457, 3.852], [-1.265, 5.086, 3.855], [-2.518, -1.456, 3.856], [-3.78, 0.727, 3.856], [-5.036, 2.905, 3.856], [-5.041, 1.452, 4.366], [-2.519, 1.45, 4.366], [-3.779, -0.73, 4.366], [-5.036, -2.909, 4.365], [-1.262, -0.732, 4.369], [-1.259, 3.631, 4.363], [-3.775, 3.63, 4.366], [-2.521, 1.449, 5.917], [-5.041, 1.45, 5.921], [-3.777, -0.729, 5.919], [-1.262, -0.731, 5.922], [-5.032, -2.912, 5.918], [-1.261, 3.636, 5.916], [-3.774, 3.632, 5.925], [-1.259, 2.178, 6.405], [-2.524, -0.0, 6.42], [-3.776, -2.184, 6.412], [-0.006, -0.005, 6.42], [-2.514, 4.358, 6.418], [-3.778, 2.174, 6.41], [-5.036, -0.001, 6.415], [-1.257, 2.179, 7.993], [-2.516, 0.002, 7.988], [-3.77, -2.182, 8.03], [-3.767, 2.183, 8.031], [-2.508, 4.36, 8.034], [-5.026, -0.006, 8.008], [-0.002, 0.002, 8.022], [-2.507, -1.47, 8.418], [-5.03, 2.919, 8.412], [-2.516, 2.908, 8.412], [-5.024, -1.452, 8.45], [-1.27, 0.73, 8.488], [-3.774, 0.723, 8.501], [-1.248, 5.079, 8.493], [-5.177, 1.788, 10.289], [-1.252, 2.64, 10.301], [-2.599, -0.481, 10.318], [-3.454, 3.504, 11.678], [-0.846, 0.57, 11.99], [-4.7, -0.213, 11.951], [-3.01, 1.322, 13.467], [-1.778, 4.89, 13.461], [-4.209, -2.363, 13.483], [-2.58, -0.88, 15.052], [-1.322, 2.735, 15.052], [-5.104, 1.998, 15.051], [-0.905, 0.562, 16.642], [-4.68, -0.172, 16.636], [-3.424, 3.465, 16.64], [-4.273, -2.353, 18.226], [-3.006, 1.278, 18.228], [-1.734, 4.927, 18.228]]}}, {"contact_face": "(111)", "contact_strains_percent": [-2.5, -2.5], "area_angstrom2": 49.4, "formula": "C180As16Sc20", "electron_barrier_eV": 3.92, "hole_barrier_eV": 1.38, "interface_energy_J_per_m2": 3.21, "k_mesh": [4, 4, 1], "largest_force_eV_per_angstrom": 0.285, "relaxation_settled": true, "thickest_mixed_layer_angstrom": 0.0, "contact_atoms": 36, "contact_atoms_over_3.6_angstrom_from_the_semiconductors": 22, "structure_from_the_learned_potential": {"lattice_angstrom": [[7.553, 0.0, 0.0], [-3.777, 6.541, 0.0], [1.88, 0.355, 35.695]], "species": ["Sc", "Sc", "Sc", "Sc", "As", "As", "As", "As", "Sc", "Sc", "Sc", "Sc", "C", "C", "C", "C", "C", "C", "C", "C", "C", "C", "C", "C", "C", "C", "C", "C", "C", "C", "C", "C", "C", "C", "C", "C", "C", "C", "C", "C", "C", "C", "C", "C", "C", "C", "C", "C", "C", "C", "C", "C", "C", "C", "C", "C", "C", "C", "C", "C", "C", "C", "C", "C", "C", "C", "C", "C", "C", "C", "C", "C", "C", "C", "C", "C", "C", "C", "C", "C", "C", "C", "C", "C", "C", "C", "C", "C", "C", "C", "C", "C", "C", "C", "C", "C", "C", "C", "C", "C", "C", "C", "C", "C", "C", "C", "C", "C", "C", "C", "C", "C", "C", "C", "C", "C", "C", "C", "C", "C", "C", "C", "C", "C", "C", "C", "C", "C", "C", "C", "C", "C", "C", "C", "C", "C", "C", "C", "C", "C", "C", "C", "C", "C", "C", "C", "C", "C", "C", "C", "C", "C", "C", "C", "C", "C", "C", "C", "C", "C", "C", "C", "C", "C", "C", "C", "C", "C", "C", "C", "C", "C", "C", "C", "C", "C", "C", "C", "C", "C", "C", "C", "C", "C", "C", "C", "C", "C", "C", "C", "C", "C", "Sc", "Sc", "Sc", "Sc", "As", "As", "As", "As", "Sc", "Sc", "Sc", "Sc", "As", "As", "As", "As", "Sc", "Sc", "Sc", "Sc", "As", "As", "As", "As"], "cartesian_positions_angstrom": [[-1.252, 5.094, -15.647], [0.594, 1.797, -15.624], [2.53, 5.149, -15.619], [4.462, 1.799, -15.612], [0.654, 3.996, -14.1], [2.524, 0.755, -14.1], [4.397, 3.997, -14.094], [6.306, 0.736, -13.875], [2.52, 2.914, -12.42], [0.437, 6.075, -12.351], [-1.249, 3.148, -12.337], [-2.934, 6.071, -12.342], [2.521, 4.36, -10.555], [3.778, 2.172, -10.561], [-2.501, 4.367, -10.546], [1.249, 2.175, -10.554], [-1.263, 6.524, -10.554], [-0.012, 4.376, -10.546], [6.294, 2.161, -10.468], [7.532, 0.004, -10.476], [5.055, 0.011, -10.472], [3.775, 0.724, -10.076], [-0.001, 2.912, -10.07], [1.255, 0.722, -10.073], [1.269, 5.087, -10.069], [5.03, 2.901, -10.072], [3.778, 5.083, -10.069], [2.518, 2.9, -10.062], [6.297, 0.727, -10.037], [-1.259, 5.09, -10.037], [3.772, 0.73, -8.47], [1.259, 5.09, -8.461], [1.264, 0.731, -8.467], [2.518, 2.908, -8.463], [0.004, 2.914, -8.463], [5.028, 2.913, -8.464], [3.776, 5.088, -8.463], [6.293, 0.729, -8.457], [-1.258, 5.094, -8.457], [2.519, 1.449, -7.966], [5.031, 1.454, -7.968], [0.002, 5.822, -7.958], [2.52, 5.816, -7.96], [0.003, 1.455, -7.968], [3.779, 3.642, -7.962], [-2.521, 5.819, -7.965], [1.258, 3.64, -7.966], [-1.262, 3.636, -7.964], [2.52, 5.814, -6.414], [0.001, 5.816, -6.414], [0.004, 1.449, -6.421], [3.774, 3.635, -6.411], [-2.52, 5.819, -6.419], [5.038, 1.449, -6.418], [-1.257, 3.633, -6.416], [2.517, 1.45, -6.417], [1.261, 3.633, -6.417], [5.036, -0.005, -5.904], [1.26, 2.177, -5.909], [-2.518, 4.365, -5.903], [0.0, -0.001, -5.902], [-1.255, 2.177, -5.908], [2.515, 4.362, -5.896], [2.518, -0.0, -5.907], [3.776, 2.175, -5.907], [0.003, 4.364, -5.903], [1.256, 2.18, -4.366], [2.52, 4.368, -4.361], [1.26, 6.54, -4.367], [3.776, 6.538, -4.367], [-1.259, 2.181, -4.367], [5.039, 4.36, -4.362], [-1.255, 6.541, -4.367], [3.777, 2.182, -4.366], [-0.002, 4.368, -4.363], [5.034, 2.909, -3.853], [3.781, 5.089, -3.853], [6.298, 0.722, -3.856], [-0.0, 2.912, -3.848], [-1.264, 5.093, -3.85], [1.256, 0.719, -3.857], [2.518, 2.915, -3.854], [1.263, 5.089, -3.851], [3.78, 0.726, -3.86], [5.036, 2.907, -2.313], [3.777, 5.088, -2.313], [6.294, 0.727, -2.313], [0.0, 2.907, -2.313], [-1.259, 5.088, -2.313], [1.259, 0.727, -2.313], [2.518, 2.907, -2.313], [1.259, 5.088, -2.313], [3.777, 0.727, -2.313], [-1.259, 3.634, -1.799], [-2.518, 5.814, -1.799], [0.0, 1.454, -1.799], [1.259, 3.634, -1.799], [0.0, 5.814, -1.799], [2.518, 1.454, -1.799], [3.777, 3.634, -1.799], [2.518, 5.814, -1.799], [5.036, 1.454, -1.799], [-1.259, 3.634, -0.257], [-2.518, 5.814, -0.257], [0.0, 1.454, -0.257], [1.259, 3.634, -0.257], [0.0, 5.814, -0.257], [2.518, 1.454, -0.257], [3.777, 3.634, -0.257], [2.518, 5.814, -0.257], [5.036, 1.454, -0.257], [0.0, 4.361, 0.257], [-1.259, 6.541, 0.257], [1.259, 2.18, 0.257], [2.518, 4.361, 0.257], [1.259, 6.541, 0.257], [3.777, 2.18, 0.257], [5.036, 4.361, 0.257], [0.0, 0.0, 0.257], [-1.259, 2.18, 0.257], [0.0, 4.361, 1.799], [-1.259, 6.541, 1.799], [1.259, 2.18, 1.799], [2.518, 4.361, 1.799], [1.259, 6.541, 1.799], [3.777, 2.18, 1.799], [5.036, 4.361, 1.799], [0.0, 0.0, 1.799], [-1.259, 2.18, 1.799], [1.259, 5.088, 2.313], [3.777, 0.727, 2.313], [2.518, 2.907, 2.313], [3.777, 5.088, 2.313], [6.294, 0.727, 2.313], [5.036, 2.907, 2.313], [-1.259, 5.088, 2.313], [1.259, 0.727, 2.313], [0.0, 2.907, 2.313], [1.259, 5.092, 3.857], [3.778, 0.727, 3.855], [2.522, 2.91, 3.852], [3.777, 5.092, 3.853], [6.293, 0.732, 3.854], [5.04, 2.908, 3.853], [-1.256, 5.092, 3.854], [1.259, 0.728, 3.854], [-0.003, 2.91, 3.851], [0.0, 1.458, 4.365], [3.781, 3.636, 4.366], [2.519, 1.458, 4.365], [-2.517, 5.815, 4.367], [1.258, 3.632, 4.363], [-1.257, 3.638, 4.367], [0.001, 5.816, 4.371], [2.519, 5.82, 4.365], [5.034, 1.456, 4.368], [-0.001, 1.456, 5.912], [2.517, 1.455, 5.909], [3.773, 3.632, 5.913], [-0.003, 5.818, 5.911], [-2.519, 5.811, 5.912], [-1.256, 3.638, 5.914], [1.255, 3.633, 5.912], [2.514, 5.821, 5.911], [5.032, 1.454, 5.914], [2.515, 4.366, 6.408], [2.515, 0.001, 6.402], [3.779, 2.177, 6.414], [-0.003, 4.365, 6.419], [0.001, 0.006, 6.41], [1.254, 2.176, 6.418], [6.292, 2.183, 6.418], [5.031, 0.006, 6.419], [-2.515, 4.356, 6.415], [2.515, 0.004, 7.974], [2.52, 4.359, 7.986], [-1.258, 2.186, 8.013], [3.779, 2.179, 8.02], [-0.001, 4.364, 8.025], [0.003, 0.002, 8.017], [1.258, 2.18, 8.024], [-2.514, 4.364, 8.02], [5.038, 0.002, 8.026], [1.279, 5.075, 8.423], [3.762, 5.078, 8.421], [2.519, 2.925, 8.424], [3.756, 0.714, 8.498], [-1.258, 5.115, 8.495], [5.031, 2.914, 8.504], [1.279, 0.716, 8.501], [0.006, 2.912, 8.508], [6.298, 0.725, 8.505], [-2.945, 5.563, 10.301], [0.441, 5.559, 10.307], [2.522, 1.948, 10.303], [-1.257, 2.178, 10.369], [2.521, 4.356, 11.833], [0.614, 1.096, 12.05], [-1.256, 4.338, 12.049], [4.424, 1.096, 12.05], [0.677, 3.295, 13.568], [2.518, 6.484, 13.568], [4.364, 3.292, 13.566], [2.522, -0.006, 13.598], [0.634, 5.447, 15.224], [2.52, 2.181, 15.214], [-3.148, 5.446, 15.214], [-1.258, 2.178, 15.186], [0.621, 1.093, 16.806], [-1.268, 4.342, 16.821], [4.416, 1.104, 16.822], [2.528, 4.353, 16.84], [2.517, -0.0, 18.422], [0.628, 3.267, 18.431], [6.297, 0.002, 18.433], [4.409, 3.269, 18.46]]}, "structure_relaxed_in_r2scan": {"lattice_angstrom": [[7.553, 0.0, 0.0], [-3.777, 6.541, 0.0], [1.875, 0.35, 35.572]], "species": ["Sc", "Sc", "Sc", "Sc", "As", "As", "As", "As", "Sc", "Sc", "Sc", "Sc", "C", "C", "C", "C", "C", "C", "C", "C", "C", "C", "C", "C", "C", "C", "C", "C", "C", "C", "C", "C", "C", "C", "C", "C", "C", "C", "C", "C", "C", "C", "C", "C", "C", "C", "C", "C", "C", "C", "C", "C", "C", "C", "C", "C", "C", "C", "C", "C", "C", "C", "C", "C", "C", "C", "C", "C", "C", "C", "C", "C", "C", "C", "C", "C", "C", "C", "C", "C", "C", "C", "C", "C", "C", "C", "C", "C", "C", "C", "C", "C", "C", "C", "C", "C", "C", "C", "C", "C", "C", "C", "C", "C", "C", "C", "C", "C", "C", "C", "C", "C", "C", "C", "C", "C", "C", "C", "C", "C", "C", "C", "C", "C", "C", "C", "C", "C", "C", "C", "C", "C", "C", "C", "C", "C", "C", "C", "C", "C", "C", "C", "C", "C", "C", "C", "C", "C", "C", "C", "C", "C", "C", "C", "C", "C", "C", "C", "C", "C", "C", "C", "C", "C", "C", "C", "C", "C", "C", "C", "C", "C", "C", "C", "C", "C", "C", "C", "C", "C", "C", "C", "C", "C", "C", "C", "C", "C", "C", "C", "C", "C", "Sc", "Sc", "Sc", "Sc", "As", "As", "As", "As", "Sc", "Sc", "Sc", "Sc", "As", "As", "As", "As", "Sc", "Sc", "Sc", "Sc", "As", "As", "As", "As"], "cartesian_positions_angstrom": [[-1.271, 5.106, -15.626], [0.578, 1.812, -15.556], [2.507, 5.152, -15.553], [4.434, 1.813, -15.552], [0.631, 4.006, -14.047], [2.508, 0.757, -14.044], [4.386, 4.007, -14.042], [6.288, 0.741, -13.766], [2.504, 2.925, -12.373], [0.404, 6.079, -12.337], [-1.273, 3.165, -12.335], [-2.954, 6.079, -12.338], [2.512, 4.38, -10.544], [3.774, 2.187, -10.546], [-2.501, 4.378, -10.539], [1.244, 2.187, -10.542], [-1.268, 6.523, -10.536], [-0.024, 4.38, -10.538], [6.291, 2.164, -10.45], [7.529, 0.014, -10.448], [5.047, 0.016, -10.449], [3.767, 0.742, -10.078], [-0.005, 2.915, -10.072], [1.251, 0.742, -10.07], [1.255, 5.093, -10.069], [5.024, 2.91, -10.081], [3.77, 5.089, -10.069], [2.51, 2.919, -10.057], [6.287, 0.732, -10.067], [-1.265, 5.094, -10.023], [3.77, 0.729, -8.471], [1.254, 5.082, -8.468], [1.262, 0.724, -8.466], [2.516, 2.912, -8.477], [-0.003, 2.913, -8.468], [5.033, 2.912, -8.471], [3.778, 5.085, -8.469], [6.295, 0.727, -8.45], [-1.259, 5.086, -8.464], [2.514, 1.456, -7.979], [5.032, 1.456, -7.981], [-0.002, 5.818, -7.97], [2.517, 5.81, -7.978], [0.003, 1.456, -7.974], [3.778, 3.639, -7.98], [-2.52, 5.812, -7.969], [1.256, 3.634, -7.975], [-1.265, 3.636, -7.964], [2.518, 5.816, -6.423], [0.0, 5.818, -6.42], [0.0, 1.458, -6.418], [3.779, 3.634, -6.423], [-2.517, 5.816, -6.421], [5.035, 1.458, -6.421], [-1.26, 3.634, -6.418], [2.518, 1.456, -6.421], [1.257, 3.636, -6.424], [5.036, 0.001, -5.916], [1.258, 2.185, -5.913], [-2.518, 4.364, -5.909], [0.0, 0.002, -5.914], [-1.258, 2.185, -5.91], [2.518, 4.362, -5.916], [2.516, 0.002, -5.911], [3.776, 2.185, -5.911], [-0.002, 4.363, -5.91], [1.256, 2.181, -4.369], [2.519, 4.361, -4.368], [1.261, 6.542, -4.37], [3.778, 6.536, -4.366], [-1.26, 2.176, -4.367], [5.037, 4.356, -4.364], [-1.261, 6.541, -4.368], [3.773, 2.18, -4.368], [-0.001, 4.357, -4.367], [5.034, 2.902, -3.856], [3.778, 5.082, -3.855], [6.296, 0.727, -3.854], [-0.004, 2.905, -3.856], [-1.258, 5.088, -3.857], [1.259, 0.73, -3.855], [2.514, 2.906, -3.855], [1.256, 5.086, -3.857], [3.775, 0.728, -3.856], [5.036, 2.907, -2.313], [3.777, 5.088, -2.313], [6.294, 0.727, -2.313], [0.0, 2.907, -2.313], [-1.259, 5.088, -2.313], [1.259, 0.727, -2.313], [2.518, 2.907, -2.313], [1.259, 5.088, -2.313], [3.777, 0.727, -2.313], [-1.259, 3.634, -1.799], [-2.518, 5.814, -1.799], [0.0, 1.454, -1.799], [1.259, 3.634, -1.799], [0.0, 5.814, -1.799], [2.518, 1.454, -1.799], [3.777, 3.634, -1.799], [2.518, 5.814, -1.799], [5.036, 1.454, -1.799], [-1.259, 3.634, -0.257], [-2.518, 5.814, -0.257], [0.0, 1.454, -0.257], [1.259, 3.634, -0.257], [0.0, 5.814, -0.257], [2.518, 1.454, -0.257], [3.777, 3.634, -0.257], [2.518, 5.814, -0.257], [5.036, 1.454, -0.257], [0.0, 4.361, 0.257], [-1.259, 6.541, 0.257], [1.259, 2.18, 0.257], [2.518, 4.361, 0.257], [1.259, 6.541, 0.257], [3.777, 2.18, 0.257], [5.036, 4.361, 0.257], [0.0, 0.0, 0.257], [-1.259, 2.18, 0.257], [0.0, 4.361, 1.799], [-1.259, 6.541, 1.799], [1.259, 2.18, 1.799], [2.518, 4.361, 1.799], [1.259, 6.541, 1.799], [3.777, 2.18, 1.799], [5.036, 4.361, 1.799], [0.0, 0.0, 1.799], [-1.259, 2.18, 1.799], [1.259, 5.088, 2.313], [3.777, 0.727, 2.313], [2.518, 2.907, 2.313], [3.777, 5.088, 2.313], [6.294, 0.727, 2.313], [5.036, 2.907, 2.313], [-1.259, 5.088, 2.313], [1.259, 0.727, 2.313], [0.0, 2.907, 2.313], [1.259, 5.083, 3.859], [3.774, 0.722, 3.855], [2.518, 2.903, 3.859], [3.777, 5.084, 3.858], [6.294, 0.723, 3.86], [5.034, 2.904, 3.858], [-1.26, 5.086, 3.854], [1.258, 0.721, 3.857], [-0.0, 2.903, 3.86], [0.001, 1.449, 4.37], [3.776, 3.631, 4.371], [2.516, 1.45, 4.364], [-2.519, 5.81, 4.368], [1.258, 3.63, 4.366], [-1.26, 3.634, 4.367], [-0.0, 5.81, 4.367], [2.517, 5.811, 4.368], [5.032, 1.449, 4.368], [-0.005, 1.448, 5.925], [2.511, 1.446, 5.913], [3.772, 3.628, 5.928], [-0.007, 5.81, 5.914], [-2.521, 5.81, 5.916], [-1.263, 3.63, 5.923], [1.253, 3.628, 5.921], [2.512, 5.814, 5.923], [5.028, 1.45, 5.925], [2.511, 4.358, 6.401], [2.513, -0.005, 6.409], [3.77, 2.171, 6.416], [-0.009, 4.356, 6.414], [-0.002, -0.002, 6.416], [1.252, 2.173, 6.415], [6.288, 2.177, 6.418], [5.026, 0.0, 6.417], [-2.518, 4.356, 6.416], [2.513, -0.006, 7.964], [2.514, 4.355, 8.02], [-1.263, 2.175, 7.998], [3.778, 2.174, 8.024], [-0.004, 4.348, 8.021], [-0.006, -0.006, 8.018], [1.254, 2.176, 8.017], [-2.518, 4.35, 8.026], [5.038, -0.003, 8.024], [1.271, 5.071, 8.397], [3.755, 5.07, 8.398], [2.515, 2.924, 8.4], [3.749, 0.706, 8.484], [-1.261, 5.109, 8.482], [5.026, 2.905, 8.488], [1.277, 0.709, 8.49], [0.003, 2.902, 8.488], [6.293, 0.716, 8.488], [-2.931, 5.56, 10.285], [0.43, 5.556, 10.291], [2.523, 1.924, 10.284], [-1.257, 2.171, 10.319], [2.515, 4.353, 11.715], [0.615, 1.089, 11.998], [-1.261, 4.339, 11.994], [4.417, 1.089, 11.994], [0.67, 3.284, 13.506], [2.518, 6.486, 13.505], [4.368, 3.283, 13.504], [2.519, -0.01, 13.577], [0.629, 5.442, 15.17], [2.512, 2.188, 15.158], [-3.164, 5.438, 15.158], [-1.272, 2.178, 15.113], [0.609, 1.092, 16.748], [-1.28, 4.343, 16.762], [4.403, 1.103, 16.763], [2.514, 4.354, 16.777], [2.494, 0.004, 18.354], [0.611, 3.258, 18.366], [6.288, 0.008, 18.366], [4.395, 3.268, 18.411]]}}], "notes_on_the_results": {"notes": ["the search could add or remove atoms at the chemical potentials given, as if from a reservoir, and the interface energy includes what that gained; had the two crystals been their only source, with pure elements left over, the same cells would give 4.29 J/m², or less if those elements reacted in turn"]}, "run_times": ["structure search with the learned potential PET-MAD, 3 runs (167 to 216 atoms): 837 to 1,638 s each on 16 vCPUs (AMD EPYC).", "r²SCAN relaxation in our DFT code, 3 runs (167 to 216 atoms): 155 to 337 s each on 16 vCPUs (AMD EPYC, Intel Xeon).", "r²SCAN single point in our DFT code (167 atoms): 661 s on 16 vCPUs (Intel Xeon).", "r²SCAN single point in our DFT code, 2 runs (167 to 216 atoms): 131 to 139 s each on 16 vCPUs (AMD EPYC, Intel Xeon)."]}